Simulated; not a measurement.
{"formula": "CsCoF6", "space_group": "C2/m", "property": "orbital make-up of the electronic states", "method": {"name": "r²SCAN+U (U = 2.3 eV on Co), with Löwdin's projections of the states", "program": "our DFT code", "known_error": "In our tests on eleven compounds of Cr to Ni, VASP's U, which acts on other orbitals than our DFT code's, gave the d states 1 to 9 points more of the valence edge, in one made the lowest empty state another band's, and moved the d states' centre up by up to 0.4 eV and the anion's p down by up to 0.6 in the five where those were compared, while another choice of orbitals often changes a share by 10 to 60% of itself."}, "notes": ["Our DFT code projects the states on free atoms' orbitals, made orthogonal by Löwdin's method, and our own script averages over energy, so counts and shares are approximate.", "A shell's centre is the mean energy of the middle 80% of its filled states, over all its element's atoms, and its marks are the means around their 10% and 90% points. Its count includes its share of the bonds, so a formally empty shell has one too.", "What a shell has below the lowest energy that is counted, as in the 2s bands of N, O and F, is left out, so its count can be short.", "Energies are from the valence-band top, and states are counted down to −12 eV, or −17 for Cs 5p. A shell may have gaps between its marks, so its centre is a mean and needn't be a level. Weight in a distant band can pull a mark far out, and the centre too.", "The U lowers the filled states of the shell that it acts on and raises the empty ones, so these figures depend on its size.", "The shares of the highest filled and the lowest empty state are means over any states that are degenerate with them. Those within 0.3 eV can differ, since a flatter band nearby can outweigh that state.", "The rest of the states lies in shells that aren't named, such as most elements' outer s, or in no orbital, as between the atoms. Most metals' empty p shells aren't projected on, so their neighbours' counts and shares take in part of that weight.", "The empty d shell of Cs isn't projected on, so the other atoms' shares take in part of that weight.", "These states are calculated without spin–orbit coupling, which would split Cs 5p.", "The remaining notes are on the crystal's structure and ground state.", "In our tests on five chlorides and bromides, the gap in r²SCAN with a U was up to 1.5 eV too narrow. We have tested no fluoride, whose gap may be several eV too narrow.", "r²SCAN+U can choose the wrong magnetic order, or give one to a crystal that really has none.", "With a U, an order of the d orbitals can distort a crystal far more than it really does."], "caution": "The crystal's structure or ground state is in some doubt; see the notes after the results.", "values": {"filled_shells": {"Cs 5p": {"electrons_per_atom": 6.0, "centre_eV": -3.51, "lower_mark_eV": -4.0, "upper_mark_eV": -2.3}, "Co 3d": {"electrons_per_atom": 6.5, "centre_eV": -4.71, "lower_mark_eV": -6.3, "upper_mark_eV": -1.1}, "F 2p": {"electrons_per_atom": 5.5, "centre_eV": -1.69, "lower_mark_eV": -4.3, "upper_mark_eV": -0.4}}, "shares_within_0.3_eV_of_the_valence_band_top_percent": {"F 2p": 84, "Co 3d": 14, "the rest": 1}, "shares_within_0.3_eV_of_the_conduction_band_bottom_percent": {"Co 3d": 67, "F 2p": 32, "the rest": 1}, "shares_of_the_highest_filled_state_percent": {"F 2p": 62, "Co 3d": 34, "the rest": 4}, "shares_of_the_lowest_empty_state_percent": {"Co 3d": 65, "F 2p": 34, "the rest": 1}}, "structure": {"cell": {"a": 9.983, "b": 5.535, "c": 6.098, "beta": 125.09}, "sites": [["Cs", "2a", 0, 0, 0], ["Co", "2d", 0, 0.5, 0.5], ["F", "4i", 0.4154, 0, 0.6864], ["F", "8j", 0.1398, 0.2778, 0.7102]], "relaxed_in": "r²SCAN+U (U = 2.3 eV on Co)", "starting_structure": "a calculated one, made by putting other elements into a structure from the Materials Project or the Crystallography Open Database and relaxing it with the learned potential PET-OMat"}, "ground_state": {"method": "r²SCAN+U", "program": "our DFT code", "energy_above_hull_meV_per_atom": 0, "magnetic_order": "antiferromagnetic"}, "notes_on_the_results": {"notes": ["The highest energy at which Cs 5p holds most of the states is −3.31 eV, and the next band begins 0.05 eV above that.", "The remaining notes are on the crystal's structure and ground state.", "The crystal's relaxation began in space group R-3m with 8 atoms in the primitive cell, and didn't keep that symmetry.", "The electrons with a U may settle in several states, and this is the lowest that a search found in this cell."]}, "run_times": {"this_property": ["Our DFT code, r²SCAN+U single point with density of states (16 atoms, 75 k-points, 726-point k-mesh for the density of states, spin-polarised): 3.0 min on 16 vCPUs (Intel Xeon)."]}}